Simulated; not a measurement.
{"formula": "SrGaSnH", "space_group": "P3m1", "property": "refractive index and optical absorption", "method": {"name": "r²SCAN by independent particles, moved to HSE06's gap, without excitons, local fields, phonons or spin–orbit coupling", "program": "dft", "known_error": "In our tests on 54 crystals with direct gaps over 1.2 eV, it missed the refractive index measured below the gap by 3% on average, while Abbe numbers were about a quarter too high, and absorption near the edge was often only half the measured."}, "notes": ["The remaining notes are on the crystal's structure and ground state.", "With spin–orbit coupling a gap in r²SCAN is usually too narrow, so it needn't be nearer the real one than the gap without."], "caution": "Some of these results are doubtful; see the notes after them.", "values": {"refractive_index_at_long_wavelengths": 3.61, "electronic_permittivity": 13.1, "refractive_index_at_589_nm": 4.65, "refractive_index_at_589_nm_by_polarisation": {"across c": 4.97, "along c": 3.96}, "birefringence_at_long_wavelengths": 0.697, "birefringence_at_589_nm": 1.007, "abbe_number": null, "onset_of_direct_absorption_at_1_per_μm_eV": 1.25, "onset_above_band_gap_eV": 0.36, "onset_of_direct_absorption_at_10_per_μm_eV": 1.86, "direct_absorption_at_589_nm_per_μm": 18, "efficiency_of_an_ideal_solar_cell_0.5_μm_thick_by_direct_absorption_percent": 20.5}, "structure": {"cell": {"a": 4.447, "c": 5.164}, "sites": [["Sr", "1a", 0, 0, 0], ["Ga", "1b", "1/3", "2/3", 0.403], ["Sn", "1c", "2/3", "1/3", 0.5471], ["H", "1b", "1/3", "2/3", 0.0708]], "relaxed_in": "r²SCAN", "starting_structure": "a calculated one from the Materials Project"}, "ground_state": {"method": "r²SCAN", "program": "dft", "energy_above_hull_meV_per_atom": 0, "magnetic_order": "none"}, "notes_on_the_results": {"notes": ["Every transition is moved up by 0.29 eV, which makes the least direct gap 1.21 eV, as in HSE06. The band gap in HSE06 is 0.90 eV, and without phonons nothing is absorbed between the two.", "The transition across r²SCAN's least direct gap, at A, is allowed: its Kane energy 2|p|²/m is 14.15 eV, as a mean over polarisations (21 across c and 0.00 along c). That is summed over the 2 transitions within about 0.03 eV of the lowest.", "Some polarisation reaches 1 per μm at 1.23 eV, and at 1.82 eV all of them do, a spread of 0.59 eV. By axis, it is first reached at 1.23 eV across c and 1.82 eV along c.", "Up to 8 eV, the mean ε₂, smoothed by 0.1 eV, has a peak of 29 at 3.0 eV.", "Light of 589 nm lies above the direct gap, so the index there is the real part of a complex one, which we haven't tested and which can change fast with the wavelength. The mean index rises by 0.4791 from 656 to 486 nm, for an Abbe number of 7.6, which doesn't count, since the crystal absorbs at or near those wavelengths.", "Sunlight (AM1.5G) offers 52.1 mA/cm² above the band gap of 0.90 eV, of which a film 500 nm thick on a mirror, with no reflection at its front, absorbs 37.1 by direct transitions. With only the radiative loss of a perfect absorber with that gap, a film's efficiency would be 20.5%. With so indirect a gap a real film also absorbs with a phonon's help, as silicon does, and could be far more efficient.", "Spin–orbit coupling, which is left out, narrows the least direct gap by 0.16 eV, and may move the onsets by as much.", "The onsets share the error of HSE06's gap. In our tests on 27 semiconductors to which it gave under 1 eV, HSE06 missed the measured gap by 0.2 eV on average.", "The remaining notes are on the crystal's structure and ground state.", "At its size, the gap in r²SCAN is typically 20 to 40% too narrow, by our tests, and can be under half the real one."]}, "run_times": {"this_property": ["HSE06 single point with band energies (4 atoms, 180 k-points, bands at 2 k-points): 14 s on 16 vCPUs (Intel Xeon).", "r²SCAN single point with independent-particle optics (4 atoms, 448 k-points, 42 bands, k·p interpolation between the k-points): 49 s on 4 vCPUs (Intel Xeon).", "r²SCAN single point with independent-particle optics (4 atoms, 448 k-points, 1 k-point for the optics, 12 empty bands): 13 s on 4 vCPUs (Intel Xeon).", "Together these used 7.9 vCPU-minutes."]}}